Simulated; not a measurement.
{"formula": "Zn3(AsO4)2·8H2O", "space_group": "C2/m", "property": "dielectric response", "method": {"name": "r²SCAN perturbation theory for the field, and r²SCAN+rVV10 finite displacements for the vibrations, at 0 K", "program": "dft"}, "notes": ["Harmonic stretches of bonds to H lie several per cent above the real ones.", "Any group that turns in the real crystal, and would add to the static permittivity, is held here in one orientation.", "The indices and the reflectance, at normal incidence, hold well below the gap and above the vibrations, and the polarisability is by Clausius and Mossotti's relation. A single permittivity is a mean over directions, and the single index and the reflectance follow from the mean electronic permittivity. The principal indices are listed lowest first, and the birefringence is their spread.", "Tensors have x along a and y in the plane of a and b, and a Born tensor is that of the atom at its site's listed position, with a row for each direction of the field. An element's sites are numbered in the structure's order.", "The listed frequencies are harmonic, at Γ and transverse, with each degenerate set given once. Stability away from Γ wasn't calculated.", "The remaining notes are on the crystal's structure and ground state.", "The gap in r²SCAN+rVV10 is typically 20 to 30% too narrow, by our tests."], "caution": "The crystal's structure or ground state is in some doubt; see the notes after the results.", "values": {"static_permittivity": 6.66, "electronic_permittivity": 2.81, "ionic_permittivity": 3.85, "refractive_index": 1.68, "principal_refractive_indices": [1.649, 1.669, 1.708], "birefringence": 0.059, "reflectance_below_the_gap": 0.064, "electronic_polarisability_Å3_per_formula_unit": 27.2, "static_permittivity_tensor": [[6.88, 0, -0.04], [0, 6.0, 0], [-0.04, 0, 7.1]], "electronic_permittivity_tensor": [[2.8, 0, 0.04], [0, 2.72, 0], [0.04, 0, 2.9]], "born_charges_e": [{"site": "Zn1", "mean": 2.28, "tensor": [[2.54, 0, 0.37], [0, 1.97, 0], [0.15, 0, 2.34]]}, {"site": "Zn2", "mean": 2.31, "tensor": [[2.22, 0, -0.18], [0, 2.12, 0], [-0.2, 0, 2.58]]}, {"site": "H1", "mean": 0.62, "tensor": [[0.63, 0.25, 0.1], [0.36, 0.86, 0.13], [0.11, 0.11, 0.35]]}, {"site": "H2", "mean": 0.67, "tensor": [[0.5, -0.32, -0.43], [-0.18, 0.6, 0.35], [-0.28, 0.4, 0.92]]}, {"site": "H3", "mean": 0.6, "tensor": [[0.37, 0, 0.1], [-0.04, 0.72, 0.44], [0.06, 0.35, 0.72]]}, {"site": "H4", "mean": 0.68, "tensor": [[0.76, -0.03, 0.51], [-0.17, 0.38, -0.14], [0.55, -0.04, 0.9]]}, {"site": "As", "mean": 3.26, "tensor": [[3.6, 0, 0.13], [0, 2.81, 0], [0.11, 0, 3.36]]}, {"site": "O1", "mean": -1.81, "tensor": [[-2.48, 0, 0.09], [0, -1.17, 0], [0.02, 0, -1.78]]}, {"site": "O2", "mean": -1.7, "tensor": [[-1.43, 0, -0.47], [0, -1.18, 0], [-0.44, 0, -2.48]]}, {"site": "O3", "mean": -1.34, "tensor": [[-1.31, 0.07, -0.05], [0.22, -1.23, 0.07], [-0.13, -0.05, -1.49]]}, {"site": "O4", "mean": -1.15, "tensor": [[-0.9, -0.03, -0.17], [-0.03, -1.47, -0.11], [-0.16, -0.08, -1.09]]}, {"site": "O5", "mean": -1.67, "tensor": [[-1.64, -0.2, 0.06], [-0.17, -1.64, 0.2], [0.07, 0.33, -1.74]]}], "infrared_active_frequencies_cm-1": [102, 106, 144, 151, 166, 167, 180, 188, 191, 209, 210, 234, 239, 252, 267, 276, 283, 297, 325, 329, 358, 378, 408, 409, 451, 461, 600, 645, 672, 696, 729, 753, 763, 788, 821, 835, 836, 867, 910, 940, 952, 1007, 1609, 1662, 1666, 1697, 3147, 3174, 3189, 3214, 3372, 3382, 3477, 3481], "permittivity_that_each_adds": [0.0, 0.14, 0.09, 0.15, 0.13, 0.1, 0.27, 0.02, 0.29, 0.16, 0.07, 0.32, 0.04, 0.0, 0.03, 0.01, 0.01, 0.11, 0.04, 0.23, 0.03, 0.1, 0.13, 0.2, 0.15, 0.07, 0.13, 0.05, 0.06, 0.06, 0.05, 0.16, 0.08, 0.06, 0.05, 0.02, 0.0, 0.0, 0.06, 0.0, 0.03, 0.0, 0.01, 0.0, 0.01, 0.0, 0.01, 0.05, 0.0, 0.03, 0.0, 0.01, 0.0, 0.02], "other_optical_frequencies_cm-1": [74, 109, 113, 127, 147, 166, 174, 183, 196, 205, 215, 220, 231, 231, 258, 261, 289, 296, 318, 341, 347, 382, 397, 438, 442, 455, 653, 654, 665, 720, 730, 757, 786, 801, 821, 829, 857, 896, 901, 945, 987, 1036, 1605, 1646, 1673, 1701, 3145, 3167, 3190, 3206, 3366, 3374, 3479, 3492], "highest_polar_longitudinal_frequency_cm-1": 3516}, "measured": ["Measured: refractive index 1.638 (koettigite, at 589 nm)."], "structure": {"cell": {"a": 10.18, "b": 13.063, "c": 4.724, "beta": 105.2}, "sites": [["Zn", "2a", 0, 0, 0], ["Zn", "4g", 0, 0.3816, 0], ["H", "8j", 0.0346, 0.2132, 0.2813], ["H", "8j", 0.1224, 0.083, 0.64], ["H", "8j", 0.1261, 0.2965, 0.4869], ["H", "8j", 0.1879, 0.1322, 0.9509], ["As", "4i", 0.315, 0, 0.3742], ["O", "4i", 0.1474, 0, 0.3804], ["O", "4i", 0.4063, 0, 0.7279], ["O", "8j", 0.0992, 0.1176, 0.8077], ["O", "8j", 0.1003, 0.2684, 0.2865], ["O", "8j", 0.159, 0.3895, 0.7901]], "relaxed_in": "r²SCAN+rVV10", "starting_structure": "a measured one from the Crystallography Open Database"}, "ground_state": {"method": "r²SCAN+rVV10", "program": "dft", "energy_above_hull_meV_per_atom": 0, "magnetic_order": "none"}, "notes_on_the_results": {"notes": ["Light that passes straight through the layers has indices of 1.669 and 1.708, which differ by 0.039.", "For a field straight across the layers the static permittivity is 6.00. Of the 3.85 that the ions add to the mean permittivity, 0.32 comes from the vibration at 234 cm⁻¹ (kinetic energy 53% O and 39% Zn). The lowest vibration that adds 0.1 or more is at 106 cm⁻¹ (63% Zn and 31% O), and adds 0.14. The polar vibrations' mean frequency, weighted by what each adds and taken over inverse squares, is 234 cm⁻¹.", "The lowest optical vibration's kinetic energy is 53% O, 31% As and 12% Zn, and the highest one's 93% H.", "The structure's symmetry forbids piezoelectricity.", "The remaining notes are on the crystal's structure and ground state.", "Learned potentials relaxed some other structures of this formula and put them higher, and DFT didn't calculate them, so one may still be lower."], "on_the_method": {"known_error": "In our tests against measurements, in r²SCAN, electronic permittivities of main-group and closed-shell compounds were typically 4% too high (65 crystals), and static ones under 20 were 4% off (85, mostly measured at room temperature), but no tested crystal was molecular or hydrogen-bonded."}}, "run_times": {"this_property": ["r²SCAN+rVV10 finite-difference Γ-point phonons with their ground state (37 atoms, 36 k-points): 7.0 min on 16 vCPUs (Intel Xeon).", "r²SCAN DFPT permittivity and Born charges with their ground state (37 atoms, 36 k-points, further k-points of its own for the field's response): 18 s on 16 vCPUs (AMD EPYC).", "Together these used 1.9 vCPU-hours."]}}